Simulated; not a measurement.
{"formula": "Fr2SbCl5", "space_group": "I4mm", "property": "Mössbauer parameters", "of": {"nucleus": "121Sb"}, "method": {"name": "r²SCAN+rVV10", "program": "dft", "known_error": "In our tests its isomer shifts missed 16 measured ones by 0.5 mm/s on average, and its quadrupole couplings missed 83 measured ones of various elements, three of them Sb's, by 10% in the median."}, "notes": ["The parameters are for atoms at rest. Velocities are for the γ ray of 37.13 keV. The coupling is eQVzz, for the ground level's tabulated quadrupole moment Q of −543 mb (Stone, IAEA, INDC(NDS)-0833, 2021).", "The isomer shift is against InSb, from the density at the nucleus by a straight line that is fitted to the measured shifts of 16 sites. In our tests that line put InSb itself at +0.47 mm/s, and not at zero. How well it ranks similar crystals hasn't been tested.", "Spin–orbit coupling is left out, which can move the gradients at and beside Sb. In our tests it moved some heavy elements' by next to nothing, and Bi's in Bi₂Se₃ by over half.", "The remaining notes are on the crystal's structure and ground state.", "Nearly all the compounds of Fr from which the hull is built are copies of like elements' compounds, so a missing competing phase is likelier than usual.", "The gap of a halide in r²SCAN+rVV10 is typically 25 to 35% too narrow, by our tests."], "structure": {"cell": {"a": 7.753, "c": 9.483}, "sites": [["Fr", "4b", 0, 0.5, 0], ["Sb", "2a", 0, 0, 0.2369], ["Cl", "2a", 0, 0, 0.4884], ["Cl", "8c", 0.2391, 0.2391, 0.2517]], "relaxed_in": "r²SCAN+rVV10", "starting_structure": "a guess, made by putting other elements into another crystal's structure, with its cell estimated from like compounds, by learned potentials and a fit to DFT's volumes"}, "values": {"sites": {"Sb": {"isomer_shift_mm_per_s": -6.92, "quadrupole_coupling_mm_per_s": 7.53, "Vzz_1e21_V_per_m2": -17.2, "asymmetry": 0, "Vzz_axis": "along c (towards a neighbouring Cl)"}}}, "ground_state": {"method": "r²SCAN+rVV10", "program": "dft", "energy_above_hull_meV_per_atom": 21, "magnetic_order": "none"}, "notes_on_the_results": {"notes": ["By Löwdin's projections, Sb's valence shell holds 1.85 s and 2.11 p electrons, of which the p orbital along the axis of Vzz holds 0.77 electrons, and the two across it 0.67 each on average. These counts move charge from anions to cations, so they compare only between sites with like neighbours, and to about 0.03 electron. In our tests an imbalance of under 0.2 electron followed the gradient poorly. In a few test crystals an s electron was worth about −19 mm/s of shift, and a p electron +1."]}, "run_times": {"this_property": ["r²SCAN+rVV10 single point with electric field gradients (8 atoms, 5×5×5 k-mesh): 33 s on 4 vCPUs (Intel Xeon).", "r²SCAN+rVV10 single point (8 atoms, 5×5×5 k-mesh): 33 s on 4 vCPUs (Intel Xeon).", "Together these used 4.4 vCPU-minutes."]}}